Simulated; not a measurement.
{"formula": "HfTiSb", "space_group": "Pnma", "property": "magnetic ground state among collinear orders", "method": {"name": "r²SCAN", "program": "dft", "known_error": "On metals with no moment on V to Ni or in an f shell in our tests, it told rightly whether a magnet has a net moment or is an antiferromagnet in 4 of 7, gave moments to 7 of 18 that have no magnetic order, and made weak magnets' moments several times too large. Its competing phases and elements may have used any of our builds. Put on one zero, their energies agreed within 0.13 meV per atom in nine of ten, but about one magnetic run in fifty ended in another state."}, "notes": ["The moments are spins alone, and a site's is that within a sphere whose radius is about 0.4 of its atom's shortest bond.", "The values with spin–orbit coupling rest on a further run, with no atom moved and the spins started along c. All the others leave it out."], "caution": "Some of these results are doubtful; see the notes after them.", "values": {"magnetic_order": "antiferromagnetic", "kind_of_order_is_decided_in_this_method": true, "net_moment_μB_per_formula_unit": 0.0, "site_moments_μB": {"Ti": [0.56, -0.56]}, "with_spin_orbit": {"sizes_of_spin_moments_μB": {"Ti": 0.56}}, "without_it_on_the_same_k_points": {"sizes_of_spin_moments_μB": {"Ti": 0.56}}, "list_of_orders": [{"order": "the ground state's order (spins opposed in half of the Ti–Ti pairs at 2.85 Å, all at 4.92 Å and all at 6.53 Å)", "energy_meV_per_magnetic_atom": -7.9}, {"order": "parallel spins (0.2 to 0.5 μB on Ti)", "energy_meV_per_magnetic_atom": -4.8}, {"order": "spins opposed in half of the Ti–Ti pairs at 2.85 Å, all at 4.92 Å and none at 6.53 Å (0.4 μB on Ti)", "energy_meV_per_magnetic_atom": -3.5}, {"order": "spins opposed in half of the Ti–Ti pairs at 2.85 Å, none at 4.92 Å and none at 6.53 Å (0.4 μB on Ti)", "energy_meV_per_magnetic_atom": -2.7}, {"order": "spins opposed in all of the Ti–Ti pairs at 2.85 Å, half at 4.92 Å and half at 6.53 Å (0.2 μB on Ti)", "energy_meV_per_magnetic_atom": -0.3}, {"order": "parallel spins (0.2 μB on Ti)", "energy_meV_per_magnetic_atom": 0}]}, "structure": {"cell": {"a": 7.215, "b": 3.8, "c": 8.833}, "sites": [["Hf", "4c", 0.0547, 0.25, 0.16], ["Ti", "4c", 0.1284, 0.25, 0.5584], ["Sb", "4c", 0.2501, 0.25, 0.8566]], "relaxed_in": "r²SCAN", "starting_structure": "a calculated one from the Open Quantum Materials Database"}, "ground_state": {"method": "r²SCAN", "program": "dft", "energy_above_hull_meV_per_atom": 0}, "notes_on_the_results": {"notes": ["By their coarse meshes of k-points, the list's energies can be several meV off.", "Spins are opposed in half of the Ti–Ti pairs at 2.85 Å and in all at 3.80 Å. DFT often gives a metal weak moments that the real one lacks, so this one's may not be real.", "This is the lowest state found from 13 collinear starts. The list's distances and energies, per Ti, are from rougher runs with fewer k-points, on the structure relaxed from parallel spins. With the two compared states relaxed and with the full k-points, this state lies 5.9 meV per Ti below parallel spins. The list leaves out further states, from −1.6 up.", "In its magnetic order, a distortion shifts atoms by up to 0.02 Å, which is averaged out in the structure that is given."]}}